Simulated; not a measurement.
{"formula": "LaRh4Sn", "space_group": "F-43m", "property": "Bader charges", "method": {"name": "r²SCAN, with Bader's analysis of the density", "program": "our DFT code", "known_error": "In our tests on over 100 crystals, our DFT code's and VASP's mean charges of an element differed by 0.01 e in the median, and by about 0.3 e at most, in perchlorates, where our DFT code's match a calculation with all the electrons."}, "notes": ["A Bader charge is not an oxidation state: in a salt it's usually smaller, and in an alloy it also counts how the atoms share the space.", "Our own script averages the atoms' charges, and gives any maximum of the density on a bond between two like atoms of a non-metal or metalloid to those atoms.", "Electrons between the atoms, as in an electride, count as an atom's unless the density has a maximum there.", "The values leave out spin–orbit coupling."], "structure": {"cell": {"a": 7.54}, "sites": [["La", "4a", 0, 0, 0], ["Rh", "16e", 0.6235, 0.6235, 0.6235], ["Sn", "4c", 0.25, 0.25, 0.25]], "relaxed_in": "r²SCAN", "starting_structure": "a calculated one from the Alexandria database"}, "values": {"mean_charges_e": {"La": 1.43, "Rh": -0.46, "Sn": 0.41}, "mean_basin_volumes_Å3": {"La": 18.7, "Rh": 17.2, "Sn": 19.8}}, "ground_state": {"method": "r²SCAN", "program": "our DFT code", "energy_above_hull_meV_per_atom": 137, "magnetic_order": "none"}, "run_times": {"this_property": ["Our DFT code, r²SCAN single point with Bader charges (6 atoms, 1,024 k-points): 24 s on 4 vCPUs (Intel Xeon)."]}}